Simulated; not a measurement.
{"formula": "CeAcN2I", "space_group": "P2_1/m", "property": "Bader charges", "method": {"name": "r²SCAN+rVV10, with Bader's analysis of the density", "program": "our DFT code", "known_error": "In our tests on over 100 crystals, our DFT code's and VASP's mean charges of an element differed by 0.01 e in the median, and by about 0.3 e at most, in perchlorates, where our DFT code's match a calculation with all the electrons."}, "notes": ["Sites are numbered by element in the order of the structure's list, and are given only where an element's atoms differ by 0.05 e or more.", "A Bader charge is not an oxidation state: in a salt it's usually smaller, and in an alloy it also counts how the atoms share the space.", "Our own script averages the atoms' charges, and gives any maximum of the density on a bond between two like atoms of a non-metal or metalloid to those atoms.", "The values leave out spin–orbit coupling.", "The remaining notes are on the crystal's structure and ground state.", "The gap in r²SCAN+rVV10 is typically 20 to 30% too narrow, by our tests."], "values": {"mean_charges_e": {"Ce": 1.97, "Ac": 2.01, "N": -1.6, "I": -0.77}, "charges_of_unlike_sites_e": {"N1": -1.52, "N2": -1.68}, "mean_basin_volumes_Å3": {"Ce": 20.1, "Ac": 25.8, "N": 16.8, "I": 49.6}}, "structure": {"cell": {"a": 7.55, "b": 4.295, "c": 8.307, "beta": 106.72}, "sites": [["Ce", "2e", 0.1305, 0.25, 0.4072], ["Ac", "2e", 0.169, 0.25, 0.9221], ["N", "2e", 0.9874, 0.25, 0.6075], ["N", "2e", 0.9971, 0.25, 0.1406], ["I", "2e", 0.5438, 0.25, 0.7401]], "relaxed_in": "r²SCAN+rVV10", "starting_structure": "a calculated one from the Alexandria database"}, "ground_state": {"method": "r²SCAN+rVV10", "program": "our DFT code", "energy_above_hull_meV_per_atom": 0, "magnetic_order": "none"}, "run_times": {"this_property": ["Our DFT code, r²SCAN+rVV10 single point with Bader charges (10 atoms, 144 k-points): 1.7 min on 4 vCPUs (Intel Xeon)."]}}